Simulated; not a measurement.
{"formula": "Sc3P2Te", "space_group": "P-3m1", "property": "Bader charges", "method": {"name": "r²SCAN, with Bader's analysis of the density", "program": "our DFT code", "known_error": "In our tests on over 100 crystals, our DFT code's and VASP's mean charges of an element differed by 0.01 e in the median, and by about 0.3 e at most, in perchlorates, where our DFT code's match a calculation with all the electrons."}, "notes": ["A Bader charge is not an oxidation state: in a salt it's usually smaller, and in an alloy it also counts how the atoms share the space.", "Our own script averages the atoms' charges, and gives any maximum of the density on a bond between two like atoms of a non-metal or metalloid to those atoms.", "Electrons between the atoms, as in an electride, count as an atom's unless the density has a maximum there.", "The values leave out spin–orbit coupling."], "values": {"mean_charges_e": {"Sc": 1.66, "P": -1.86, "Te": -1.26}, "mean_basin_volumes_Å3": {"Sc": 11.1, "P": 28.1, "Te": 35.4}}, "structure": {"cell": {"a": 3.863, "c": 9.668}, "sites": [["Sc", "1a", 0, 0, 0], ["Sc", "2d", "1/3", "2/3", 0.2952], ["P", "2d", "1/3", "2/3", 0.8437], ["Te", "1b", 0, 0, 0.5]], "relaxed_in": "r²SCAN", "starting_structure": "a calculated one from the Open Quantum Materials Database"}, "ground_state": {"method": "r²SCAN", "program": "our DFT code", "energy_above_hull_meV_per_atom": 23, "magnetic_order": "none"}, "notes_on_the_results": {"notes": ["The remaining notes are on the crystal's structure and ground state.", "The crystal lies 23 meV per atom above another structure of this formula, one from Alexandria in space group P6_3/mmc."]}, "run_times": {"this_property": ["Our DFT code, r²SCAN single point with Bader charges (6 atoms, 845 k-points): 20 s on 4 vCPUs (Intel Xeon)."]}}